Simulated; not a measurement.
{"case": "C in place of Ge or Si at the interface of NiSi₀.₅Ge₀.₅(10-1) on Si₀.₅Ge₀.₅(111)", "method": "The results below are calculated by density functional theory, and not measured. Each follows the name of its functional. The learned potential PET-MAD relaxed 366 starting structures. From its lowest and undistorted sites, r²SCAN in our DFT code (PAW, 500 eV, Gaussian smearing of 0.1 eV) relaxed 28 to 0.02 eV/Å on a shifted 3×3 k-mesh, and gave the listed sites' values on 6×5. The slab has a dipole correction. Its two ends are held, at the distance that PET-MAD's relaxation or else the clean cell gave, unless r²SCAN's stress across it was over 0.3 GPa and so reset that. HSE06, also in our DFT code, ran on the whole cell at r²SCAN's structures. Its value is its difference from r²SCAN on 3×3, added to r²SCAN's. Taking that on 2×2 instead moves the energies and shifts that are given by up to 0.03 eV. For 6 of HSE06's sites our DFT code warned that a state with a gap or unpaired electrons might lie lower, which wasn't pursued. Band edges are the bulk crystal's in the same functional, placed in the cell by the potential at its atoms. For the lower density, only each region's lowest site, and any undistorted rival of a distorted one, were relaxed again by r²SCAN in a wider cell, with spin where they had it and values on 3×3. The meshes leave a change of under about 0.03 eV between the densities unresolved. A site has spin only where a moment is given. Nothing has spin–orbit coupling.", "check_against_measurements": "This method failed its check against measurements: r²SCAN missed 14 segregation and partition energies at silicides and germanides by 0.46 eV (root mean square), against 0.28 eV for guessing zero, though nearly all of those rest on one study each and about half weren't at equilibrium. Its shifts at the lowest site missed 22 measured changes in the effective barrier, mostly at unknown densities of dopant, by 0.26 eV, against 0.29 eV for guessing no change, and had the right sign for only 11 of the 15 that were 0.1 eV or more. No measurement tested the segregation energy from the semiconductor's interior, which site is lowest, the barriers themselves, or any value in HSE06 or at the lower density.", "numerical_checks": "In 24 cases at contacts, r²SCAN single points in VASP came within 0.08 eV of our DFT code's for one segregation energy each and any shift, and a finer k-mesh moved those by up to 0.04 eV. A longer search found no lower site for that energy but for a form of Se in Si that only a dense sheet can take. A slab thinner by a fifth moved four dopants' energies at one contact by up to 0.07 eV from the semiconductor's interior and 0.13 eV from the metal's.", "limits": "This is one ordered interface at 0 K, with one dopant atom in each cell. It has no steps, dislocations, vacancies, clusters or second phases, which can dominate a real sample, and nothing tests whether so much of the dopant would dissolve.", "interface": "Calculated figures here are r²SCAN's, unless another method is named. NiSi₀.₅Ge₀.₅ (MnP type, with a = 5.21, b = 3.38 and c = 5.72 Å before straining) is laid with its (10-1) face on Si₀.₅Ge₀.₅(111), and its [1 0 1] direction along the semiconductor's [0 −1 1]. The semiconductor has r²SCAN's own lattice, and the contact is strained to fit it, by +1.4% along that direction and +0.5% across it. That leaves it under a mean tension of 2.2 GPa, which a relaxed film lacks. That stress lowers a dopant's energy inside the contact by about 0.07 eV for each 5 Å³ that it adds, and does the opposite for one that shrinks the crystal. This orientation was picked because it fits a small cell, and needn't be the one in which a real film grows. The SiGe is an ordered stand-in for the random alloy, in which every atom has two Si and two Ge neighbours. The contact's Si and Ge are ordered too. The Si₀.₅Ge₀.₅ ends in a plane of 2 Ge and 2 Si. The next plane has 2 Si and 2 Ge, and the one over it 4 Ni and 2 Ge. At the interface, 2 Si and 1 Ge lie off the contact's own sites, and are counted with it. The bonds from the semiconductor to the contact, up to 1.2 times the sum of the covalent radii, are 2 Ge–Ge of 2.40 to 2.42 Å and 2 Si–Si of 2.38 to 2.44 Å. The slab has 30 Å of the semiconductor under 16 Å of the contact. The contact's far face is held on the strained crystal's sites, and is bare. Hydrogen closes every bond of the semiconductor's far face. The learned potential PET-MAD searched over where each crystal ends and how the two lie, with single atoms of Ni and Si added or removed, and r²SCAN relaxed 10 of its lowest structures. The lowest of those was taken. Short anneals with that potential then found no lower arrangement of the same atoms. The search may have missed a lower structure, and kept only abrupt ones, so any mixing or further reaction of the two crystals is left out. The structure wasn't compared with a measured one.", "definitions": "The segregation energy is that of the cell with C on the lowest site found at the interface, less that with it on the lowest found in one side's interior, both in place of Ge or Si. It is negative where the dopant prefers the interface, which reaches from about 4.6 Å under the boundary to 3.6 Å over it. The boundary is the height at which Si₀.₅Ge₀.₅, below, meets NiSi₀.₅Ge₀.₅. The energies in sites count from that lowest site at the interface. Every cell is neutral and has one dopant, so in an interior too the dopants form a sheet. Its carriers can pass to the other side, 1 to 2 nm away, so that reference isn't a bulk crystal's at a set Fermi level. The shift is the doped cell's barrier for electrons less the clean cell's, from the electrostatic potential at the deep atoms of each side, so that it includes any band bending in the first 1 to 2 nm. The barrier for holes changes by as much the other way. A barrier lies between the Fermi level and a band edge of bulk Si₀.₅Ge₀.₅, and is negative where the Fermi level is in that band. C was also tried in place of Ni or as an interstitial, with DFT only where the potential put that near the lowest. Sites that replace different atoms are compared at the chemical potentials that the crystals Si, Ge and Ni₂SiGe set.", "warnings": ["Some of these results are doubtful; see the notes after them."], "dopant_density_in_1e14_per_cm2": 1.88, "segregation_energy_eV": {"from the interior of Si₀.₅Ge₀.₅": {"r2SCAN": -0.5, "HSE06": -0.34}, "from the interior of NiSi₀.₅Ge₀.₅": {"r2SCAN": -1.52, "HSE06": -1.81}}, "electron_barrier_shift_eV": {"r2SCAN": 0.17, "HSE06": 0.2}, "lowest_site_at_the_interface": {"relaxed_in": "r2SCAN", "place": "the first atomic layer of NiSi₀.₅Ge₀.₅", "sort": "in place of Si", "height_over_the_boundary_A": 1.1, "neighbours": "1 Si at 1.88 Å, 1 Ni at 2.00 Å and 2 Ge at 2.02 to 2.03 Å", "replaces_atom": 81, "moved_off_that_site_A": 1.0}, "partition_energy_eV": {"inside NiSi₀.₅Ge₀.₅ less inside Si₀.₅Ge₀.₅": {"r2SCAN": 1.01, "HSE06": 1.47}}, "barriers_eV": {"r2SCAN": {"clean": {"for electrons": 0.35, "for holes": 0.25}, "doped": {"for electrons": 0.52, "for holes": 0.08}}, "HSE06": {"clean": {"for electrons": 0.48, "for holes": 0.44}, "doped": {"for electrons": 0.68, "for holes": 0.24}}}, "at_a_lower_density_in_r2SCAN": {"dopant_density_in_1e14_per_cm2": 0.94, "segregation_energy_eV": {"from the interior of Si₀.₅Ge₀.₅": -0.46, "from the interior of NiSi₀.₅Ge₀.₅": -1.56}, "electron_barrier_shift_eV": 0.0, "neighbours_at_the_interface": "2 Si at 1.98 to 2.00 Å and 2 Ge at 2.02 to 2.14 Å"}, "over_all_sorts_of_site_in_r2SCAN": {"lowest_sort": {"at the interface": "as an interstitial", "inside Si₀.₅Ge₀.₅": "in place of Ge", "inside NiSi₀.₅Ge₀.₅": "in place of Ni"}, "segregation_energy_eV": {"from the interior of Si₀.₅Ge₀.₅": -0.89, "from the interior of NiSi₀.₅Ge₀.₅": -1.21}, "electron_barrier_shift_eV": 0.14}, "sites": [{"relaxed_in": "r2SCAN", "place": "the interior of Si₀.₅Ge₀.₅", "sort": "in place of Si", "height_over_the_boundary_A": -14.8, "neighbours": "2 Si at 1.98 to 2.00 Å and 2 Ge at 2.15 Å", "replaces_atom": 37, "counts_as_the_interface": false, "energy_eV": {"r2SCAN": 0.51}}, {"relaxed_in": "r2SCAN", "place": "the interior of Si₀.₅Ge₀.₅", "sort": "in place of Ge", "height_over_the_boundary_A": -14.0, "neighbours": "2 Si at 2.02 Å and 2 Ge at 2.09 to 2.14 Å", "replaces_atom": 38, "counts_as_the_interface": false, "energy_eV": {"r2SCAN": 0.5, "HSE06": 0.34}}, {"relaxed_in": "r2SCAN", "place": "the sixth atomic layer of Si₀.₅Ge₀.₅", "sort": "in place of Si", "height_over_the_boundary_A": -8.4, "neighbours": "2 Si at 1.97 to 2.00 Å and 2 Ge at 2.14 Å", "replaces_atom": 45, "counts_as_the_interface": false, "energy_eV": {"r2SCAN": 0.45}}, {"relaxed_in": "r2SCAN", "place": "the third atomic layer of Si₀.₅Ge₀.₅", "sort": "in place of Si", "height_over_the_boundary_A": -4.4, "neighbours": "2 Si at 1.95 to 2.00 Å and 2 Ge at 2.13 to 2.14 Å", "replaces_atom": 76, "counts_as_the_interface": true, "energy_eV": {"r2SCAN": 0.26, "HSE06": 0.1}, "electron_barrier_shift_eV": {"r2SCAN": -0.05, "HSE06": -0.06}}, {"relaxed_in": "r2SCAN", "place": "the first atomic layer of Si₀.₅Ge₀.₅", "sort": "in place of Ge", "height_over_the_boundary_A": -1.3, "neighbours": "2 Si at 1.99 to 2.00 Å and 2 Ge at 2.01 to 2.18 Å", "replaces_atom": 84, "counts_as_the_interface": true, "energy_eV": {"r2SCAN": 0.03, "HSE06": -0.15}, "electron_barrier_shift_eV": {"r2SCAN": -0.02, "HSE06": -0.01}}, {"relaxed_in": "r2SCAN", "place": "the first atomic layer of Si₀.₅Ge₀.₅", "sort": "in place of Ge", "height_over_the_boundary_A": -1.3, "neighbours": "2 Si at 1.97 to 1.99 Å and 2 Ge at 2.09 to 2.12 Å", "replaces_atom": 78, "counts_as_the_interface": true, "energy_eV": {"r2SCAN": 0.19}, "electron_barrier_shift_eV": {"r2SCAN": 0.03}}, {"relaxed_in": "r2SCAN", "place": "the interface", "sort": "as an interstitial", "height_over_the_boundary_A": 0.6, "neighbours": "2 Si at 1.81 to 1.86 Å, 1 Ge at 2.01 Å and 1 Ni at 2.16 Å", "largest_move_of_another_atom_A": 0.7, "counts_as_the_interface": true, "energy_eV": {"r2SCAN": -0.38, "HSE06": -0.45}, "electron_barrier_shift_eV": {"r2SCAN": 0.14, "HSE06": 0.19}}, {"relaxed_in": "r2SCAN", "place": "the first atomic layer of NiSi₀.₅Ge₀.₅", "sort": "in place of Ge", "height_over_the_boundary_A": 1.0, "neighbours": "1 Ni at 1.85 Å and 2 Ge at 1.96 to 1.97 Å", "replaces_atom": 88, "counts_as_the_interface": true, "energy_eV": {"r2SCAN": 0.1}, "electron_barrier_shift_eV": {"r2SCAN": 0.18}}, {"relaxed_in": "r2SCAN", "place": "the first atomic layer of NiSi₀.₅Ge₀.₅", "sort": "in place of Si", "height_over_the_boundary_A": 1.1, "neighbours": "1 Si at 1.88 Å, 1 Ni at 2.00 Å and 2 Ge at 2.02 to 2.03 Å", "replaces_atom": 81, "moved_off_that_site_A": 1.0, "counts_as_the_interface": true, "energy_eV": {"r2SCAN": 0.0, "HSE06": 0.0}, "electron_barrier_shift_eV": {"r2SCAN": 0.17, "HSE06": 0.2}}, {"relaxed_in": "r2SCAN", "place": "the interface", "sort": "as an interstitial", "height_over_the_boundary_A": 1.7, "neighbours": "2 Si at 1.81 to 1.84 Å, 1 Ge at 1.99 Å and 1 Ni at 2.13 Å", "counts_as_the_interface": true, "energy_eV": {"r2SCAN": -0.28}, "electron_barrier_shift_eV": {"r2SCAN": 0.1}}, {"relaxed_in": "r2SCAN", "place": "the interior of NiSi₀.₅Ge₀.₅", "sort": "in place of Ni", "height_over_the_boundary_A": 7.7, "neighbours": "2 Si at 1.87 Å, 1 Ni at 1.96 Å and 1 Ge at 1.99 Å", "replaces_atom": 115, "moved_off_that_site_A": 1.1, "counts_as_the_interface": false, "energy_eV": {"r2SCAN": 0.82}}, {"relaxed_in": "r2SCAN", "place": "the interior of NiSi₀.₅Ge₀.₅", "sort": "in place of Si", "height_over_the_boundary_A": 8.2, "neighbours": "5 Ni at 1.89 to 2.07 Å", "replaces_atom": 112, "moved_off_that_site_A": 0.5, "counts_as_the_interface": false, "energy_eV": {"r2SCAN": 1.52, "HSE06": 1.81}}, {"relaxed_in": "r2SCAN", "place": "the interior of NiSi₀.₅Ge₀.₅", "sort": "in place of Ge", "height_over_the_boundary_A": 9.0, "neighbours": "5 Ni at 1.96 to 2.05 Å", "replaces_atom": 136, "counts_as_the_interface": false, "energy_eV": {"r2SCAN": 1.63}}, {"relaxed_in": "r2SCAN", "place": "the interior of NiSi₀.₅Ge₀.₅", "sort": "in place of Ge", "height_over_the_boundary_A": 9.0, "neighbours": "5 Ni at 1.95 to 2.04 Å", "replaces_atom": 117, "moved_off_that_site_A": 0.4, "counts_as_the_interface": false, "energy_eV": {"r2SCAN": 1.57}}], "change_in_an_electrons_potential_energy": {"about": "In r²SCAN, with the dopant on that lowest site: the median over the other atoms in slices of 4 Å, against the deep atoms of Si₀.₅Ge₀.₅.", "height_over_the_boundary_A": [-30, -26, -22, -18, -14, -10, -6, -2, 2, 6, 10, 14, 16], "eV": [0.0, 0.0, 0.0, 0.0, 0.0, 0.01, 0.01, 0.03, -0.02, -0.1, -0.15, -0.17, -0.18]}, "structures": {"about": "Cartesian positions in Å, both relaxed in r²SCAN. The doped one has the lowest site at the interface, and began from PET-MAD's relaxed structure. Atoms count from 1.", "cell": [[0.0, 6.7959, 0.0], [-7.8472, 0.0, 0.0], [0.0, 0.0, 61.7188]], "boundary_z": 38.8, "held_atoms": [1, 2, 3, 4, 13, 14, 15, 16, 25, 26, 27, 28, 126, 127, 128, 129, 130, 131, 132, 133, 145, 146, 147, 148, 149, 150, 151, 152], "clean": ["Si -3.906 2.321 8.062", "Ge -1.944 1.154 8.769", "Ge -1.944 5.625 8.037", "Si -3.906 4.532 8.863", "Si -3.904 4.570 11.219", "Ge -1.942 3.422 11.992", "Ge -1.942 1.106 11.210", "Si -3.903 6.789 12.037", "Si -3.902 0.033 14.403", "Ge -1.940 5.692 15.195", "Ge -1.940 3.374 14.430", "Si -3.901 2.250 15.237", "Si -7.829 2.321 8.062", "Ge -5.868 1.154 8.769", "Ge -5.868 5.625 8.037", "Si -7.829 4.532 8.863", "Si -7.827 4.570 11.219", "Ge -5.865 3.422 11.992", "Ge -5.865 1.106 11.210", "Si -7.827 6.789 12.037", "Si -7.825 0.033 14.403", "Ge -5.863 5.692 15.195", "Ge -5.864 3.374 14.430", "Si -7.825 2.250 15.237", "H -3.906 2.386 6.569", "H -1.944 5.560 6.500", "H -7.829 2.386 6.569", "H -5.867 5.560 6.500", "Si -3.900 2.293 17.605", "Ge -1.938 1.160 18.400", "Ge -1.938 5.640 17.634", "Si -3.900 4.512 18.438", "Si -3.898 4.554 20.808", "Ge -1.935 3.423 21.605", "Ge -1.936 1.108 20.837", "Si -3.897 6.775 21.639", "Si -3.896 0.022 24.008", "Ge -1.933 5.687 24.804", "Ge -1.933 3.370 24.044", "Si -3.894 2.240 24.847", "Si -3.891 2.283 27.218", "Ge -1.930 1.147 28.023", "Ge -1.931 5.635 27.240", "Si -3.897 4.510 28.033", "Si -3.898 4.558 30.398", "Ge -1.944 3.420 31.182", "Ge -1.926 1.091 30.467", "Si -3.894 6.763 31.275", "Si -3.888 0.005 33.658", "Ge -1.907 5.667 34.411", "Ge -1.955 3.369 33.606", "Si -3.898 2.238 34.457", "Si -7.823 2.293 17.605", "Ge -5.861 1.160 18.401", "Ge -5.861 5.640 17.634", "Si -7.823 4.512 18.437", "Si -7.821 4.554 20.807", "Ge -5.859 3.422 21.607", "Ge -5.859 1.108 20.838", "Si -7.821 6.775 21.637", "Si -7.820 0.023 24.006", "Ge -5.859 5.688 24.803", "Ge -5.857 3.370 24.046", "Si -7.819 2.240 24.847", "Si -7.817 2.281 27.219", "Ge -5.852 1.153 28.017", "Ge -5.859 5.638 27.238", "Si -7.817 4.505 28.041", "Si -7.816 4.548 30.409", "Ge -5.849 3.424 31.203", "Ge -5.847 1.101 30.457", "Si -7.800 6.758 31.264", "Si -7.788 0.004 33.639", "Ge -5.835 5.655 34.498", "Ge -5.850 3.370 33.639", "Si 0.010 2.257 34.374", "Si -3.887 2.290 36.835", "Ge -1.939 1.128 37.555", "Ge -1.864 5.598 36.844", "Si -3.779 4.477 37.743", "Si -3.250 4.398 40.062", "Ge -1.366 1.008 39.908", "Si -0.017 2.304 36.712", "Ge -5.905 1.178 37.484", "Ge -5.824 5.570 36.982", "Si -7.809 4.441 37.780", "Si -0.032 4.397 40.213", "Ge -6.777 1.083 39.715", "Ni -7.041 1.016 43.625", "Ni -2.861 2.677 43.672", "Ni -1.629 2.956 41.282", "Ni -5.666 0.993 41.605", "Si -1.393 1.013 42.777", "Ge -4.016 2.609 41.501", "Si -7.208 2.757 42.037", "Ge -4.613 1.006 43.746", "Ni -5.162 2.776 45.259", "Ni -1.363 1.008 45.104", "Si -4.884 1.009 46.758", "Ge -7.519 2.696 45.303", "Si -2.892 2.709 45.951", "Ni -6.908 4.399 43.721", "Ni -2.855 6.140 43.669", "Ni -1.629 5.855 41.274", "Ni -5.728 4.419 41.356", "Si -1.311 4.407 43.018", "Ge -4.003 6.200 41.497", "Si -7.222 6.054 42.050", "Ge -4.546 4.410 43.537", "Ni -5.162 6.037 45.263", "Ni -1.386 4.408 45.219", "Si -4.858 4.407 46.818", "Ge -7.516 6.117 45.295", "Si -2.891 6.105 45.949", "Ni -2.613 1.008 47.487", "Ni -6.414 2.699 47.554", "Ge -0.268 1.008 47.418", "Ni -6.165 1.009 51.337", "Ni -2.096 2.706 51.377", "Ni -0.865 2.705 49.052", "Ni -4.913 1.009 49.025", "Si -0.564 1.009 50.609", "Ge -3.216 2.701 49.153", "Si -6.453 2.704 49.809", "Ge -3.811 1.009 51.281", "Ni -1.909 1.009 55.179", "Ni -5.703 2.708 55.219", "Ni -4.457 2.708 52.899", "Ni -0.663 1.009 52.860", "Si -4.171 1.009 54.442", "Ge -6.812 2.708 52.979", "Si -2.195 2.708 53.636", "Ge -7.401 1.009 55.099", "Ni -2.597 4.407 47.527", "Ni -6.414 6.115 47.555", "Ge -0.247 4.408 47.432", "Ni -6.166 4.407 51.332", "Ni -2.096 6.108 51.377", "Ni -0.865 6.108 49.052", "Ni -4.912 4.407 49.046", "Si -0.570 4.407 50.609", "Ge -3.217 6.112 49.153", "Si -6.453 6.110 49.809", "Ge -3.807 4.407 51.290", "Ni -1.909 4.407 55.179", "Ni -5.703 6.106 55.219", "Ni -4.457 6.106 52.899", "Ni -0.663 4.407 52.860", "Si -4.171 4.407 54.442", "Ge -6.812 6.106 52.979", "Si -2.195 6.106 53.636", "Ge -7.401 4.407 55.099"], "doped": ["Si -3.906 2.321 8.253", "Ge -1.944 1.154 8.960", "Ge -1.944 5.625 8.228", "Si -3.906 4.532 9.053", "Si -3.939 4.571 11.409", "Ge -1.981 3.424 12.183", "Ge -1.979 1.107 11.401", "Si -3.945 6.790 12.228", "Si -3.971 0.035 14.596", "Ge -2.013 5.694 15.388", "Ge -2.011 3.376 14.622", "Si -3.977 2.252 15.430", "Si -7.829 2.321 8.253", "Ge -5.868 1.154 8.960", "Ge -5.868 5.625 8.228", "Si -7.829 4.532 9.053", "Si -7.862 4.572 11.409", "Ge -5.904 3.424 12.184", "Ge -5.903 1.107 11.401", "Si -7.869 6.790 12.228", "Si -7.895 0.035 14.596", "Ge -5.937 5.694 15.388", "Ge -5.935 3.376 14.622", "Si -7.900 2.252 15.430", "H -3.906 2.386 6.759", "H -1.944 5.560 6.690", "H -7.829 2.386 6.759", "H -5.867 5.560 6.690", "Si -4.003 2.296 17.798", "Ge -2.046 1.163 18.594", "Ge -2.044 5.643 17.828", "Si -4.009 4.515 18.632", "Si -4.036 4.558 21.003", "Ge -2.078 3.426 21.803", "Ge -2.077 1.112 21.031", "Si -4.042 6.779 21.834", "Si -4.068 0.028 24.203", "Ge -2.109 5.692 24.998", "Ge -2.109 3.374 24.243", "Si -4.075 2.244 25.047", "Si -4.101 2.287 27.421", "Ge -2.142 1.153 28.219", "Ge -2.139 5.641 27.434", "Si -4.109 4.519 28.228", "Si -4.136 4.571 30.591", "Ge -2.188 3.432 31.373", "Ge -2.172 1.099 30.661", "Si -4.136 6.774 31.482", "Si -4.157 0.024 33.870", "Ge -2.222 5.651 34.686", "Ge -2.230 3.385 33.795", "Si -4.163 2.265 34.673", "Si -7.927 2.296 17.798", "Ge -5.969 1.163 18.594", "Ge -5.967 5.643 17.828", "Si -7.933 4.515 18.632", "Si -7.960 4.558 21.003", "Ge -6.001 3.426 21.802", "Ge -6.000 1.112 21.032", "Si -7.966 6.779 21.831", "Si -7.992 0.028 24.200", "Ge -6.036 5.693 24.996", "Ge -6.032 3.374 24.242", "Si -7.997 2.244 25.045", "Si -8.023 2.286 27.418", "Ge -6.067 1.152 28.224", "Ge -6.068 5.643 27.431", "Si -8.030 4.511 28.235", "Si -8.055 4.553 30.604", "Ge -6.088 3.427 31.387", "Ge -6.098 1.097 30.669", "Si -8.066 6.755 31.477", "Si -8.097 -0.005 33.860", "Ge -6.117 5.664 34.653", "Ge -6.111 3.375 33.817", "Si -0.262 2.267 34.533", "Si -4.176 2.338 37.063", "Ge -2.211 1.132 37.695", "Ge -2.268 5.553 37.156", "Si -4.230 4.472 38.149", "C -4.314 4.423 40.028", "Ge -1.528 1.009 40.012", "Si -0.300 2.319 36.855", "Ge -6.186 1.171 37.567", "Ge -6.139 5.563 37.109", "Si -8.110 4.452 37.924", "Si -0.151 4.384 40.330", "Ge -6.932 1.081 39.830", "Ni -6.845 0.989 43.688", "Ni -2.798 2.698 43.715", "Ni -1.499 2.853 41.489", "Ni -5.495 1.016 41.525", "Si -1.280 1.002 42.892", "Ge -3.851 2.759 41.091", "Si -7.114 2.684 42.106", "Ge -4.457 1.009 43.624", "Ni -5.057 2.748 45.208", "Ni -1.278 1.003 45.174", "Si -4.808 1.006 46.739", "Ge -7.413 2.697 45.307", "Si -2.817 2.708 45.961", "Ni -6.799 4.412 43.712", "Ni -2.799 6.113 43.702", "Ni -1.507 5.946 41.470", "Ni -5.824 4.383 41.335", "Si -1.256 4.408 43.062", "Ge -3.870 6.083 41.094", "Si -7.100 6.117 42.056", "Ge -4.462 4.402 43.440", "Ni -5.059 6.063 45.204", "Ni -1.281 4.402 45.260", "Si -4.792 4.407 46.777", "Ge -7.416 6.105 45.318", "Si -2.819 6.098 45.955", "Ni -2.547 1.005 47.506", "Ni -6.329 2.705 47.551", "Ge -0.188 1.007 47.432", "Ni -6.127 1.009 51.340", "Ni -2.069 2.706 51.374", "Ni -0.816 2.705 49.064", "Ni -4.866 1.007 49.013", "Si -0.528 1.008 50.612", "Ge -3.172 2.701 49.151", "Si -6.403 2.703 49.807", "Ge -3.779 1.008 51.289", "Ni -1.909 1.009 55.179", "Ni -5.703 2.708 55.219", "Ni -4.457 2.708 52.899", "Ni -0.663 1.009 52.860", "Si -4.171 1.009 54.442", "Ge -6.812 2.708 52.979", "Si -2.195 2.708 53.637", "Ge -7.401 1.009 55.100", "Ni -2.539 4.405 47.535", "Ni -6.330 6.105 47.554", "Ge -0.175 4.405 47.445", "Ni -6.130 4.405 51.335", "Ni -2.070 6.106 51.375", "Ni -0.816 6.105 49.064", "Ni -4.865 4.405 49.028", "Si -0.530 4.406 50.611", "Ge -3.171 6.109 49.151", "Si -6.404 6.108 49.809", "Ge -3.779 4.406 51.293", "Ni -1.909 4.407 55.179", "Ni -5.703 6.106 55.219", "Ni -4.457 6.106 52.899", "Ni -0.663 4.407 52.860", "Si -4.171 4.407 54.442", "Ge -6.812 6.106 52.979", "Si -2.195 6.106 53.637", "Ge -7.401 4.407 55.100"]}, "notes_on_the_results": {"warnings": ["At the interface r²SCAN puts C 0.38 eV lower as an interstitial, so the main values aren't those of its lowest site.", "In r²SCAN a site in the first atomic layer of Si₀.₅Ge₀.₅ is only 0.03 eV over the interface's lowest and gives a shift of −0.02 eV, so the shift hangs on which is taken.", "HSE06 puts another of the sites 0.15 eV under r²SCAN's lowest, which the main values keep.", "At the interface, the lowest site is a distorted one only at the higher density, and the lower density's values take an undistorted one.", "Inside NiSi₀.₅Ge₀.₅, r²SCAN puts C 0.70 eV lower in place of Ni, so the main value from there isn't counted from its lowest site."]}, "run_times": ["r²SCAN relaxation in our DFT code, 35 runs (152 to 153 atoms): 293 to 840 s each on 16 vCPUs (AMD EPYC, Intel Xeon).", "search of the dopant's sites with the learned potential PET-MAD (152 atoms): 1,268 s on 16 vCPUs (AMD EPYC).", "r²SCAN single point in our DFT code, 36 runs (2 to 153 atoms): 5 to 514 s each on 16 vCPUs (AMD EPYC).", "HSE06 single point in our DFT code, 7 runs (152 to 153 atoms): 272 to 688 s each on 60 vCPUs (AMD EPYC, Intel Xeon).", "HSE06 single point in our DFT code, 7 runs (152 to 153 atoms): 173 to 232 s each on 32 vCPUs (AMD EPYC).", "HSE06 single point in our DFT code, 2 runs (2 atoms): 6 to 7 s each on 16 vCPUs (AMD EPYC).", "r²SCAN relaxation in our DFT code, 6 runs (304 atoms): 370 to 600 s each on 32 vCPUs (AMD EPYC).", "r²SCAN single point in our DFT code, 6 runs (304 atoms): 423 to 630 s each on 32 vCPUs (AMD EPYC).", "r²SCAN band edges of a bulk crystal in our DFT code, 2 runs (4 atoms): 8 to 9 s each on 16 vCPUs (AMD EPYC).", "HSE06 band edges of a bulk crystal in our DFT code (4 atoms): 20 s on 16 vCPUs (AMD EPYC)."]}